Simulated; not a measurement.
{"formula": "CeMo2O8", "space_group": "P-3m1", "property": "electric field gradients and quadrupole couplings", "method": {"name": "r²SCAN+rVV10", "program": "dft", "known_error": "In our tests on 74 crystals, 83 quadrupole couplings of various elements lay typically 10% from the measured ones, and within 25% four times in five, though small ones can be far off."}, "notes": ["The gradients are for atoms at rest. Vzz is the tensor's principal value of largest size. A coupling is the size of eQVzz/h, for the isotope's tabulated quadrupole moment Q (Stone, IAEA, INDC(NDS)-0833, 2021). A site's number counts its element's sites in the structure's order.", "Spin–orbit coupling is left out, which can move the gradients at and beside Ce. In our tests it moved some heavy elements' by next to nothing, and Bi's in Bi₂Se₃ by over half.", "The remaining notes are on the crystal's structure and ground state.", "The gap in r²SCAN+rVV10 is typically 20 to 30% too narrow, by our tests."], "caution": "The crystal's structure or ground state is in some doubt; see the notes after the results.", "structure": {"cell": {"a": 6.279, "c": 4.84}, "sites": [["Ce", "1a", 0, 0, 0], ["Mo", "2d", "1/3", "2/3", 0.3449], ["O", "2d", "1/3", "2/3", 0.6972], ["O", "6i", 0.1754, 0.8246, 0.2415]], "relaxed_in": "r²SCAN+rVV10", "starting_structure": "a calculated one from the Alexandria database"}, "values": {"sites": {"Ce": {"Vzz_1e21_V_per_m2": 13.6, "asymmetry": 0.0}, "Mo": {"Vzz_1e21_V_per_m2": 5.0, "asymmetry": 0.0, "isotope": "95Mo", "quadrupole_coupling_size_MHz": 2.66, "highest_NQR_line_MHz": 0.797}, "O1": {"Vzz_1e21_V_per_m2": 0.5, "asymmetry": 0.0, "Vzz_axis": "along c (towards a neighbouring Mo)", "isotope": "17O", "quadrupole_coupling_size_MHz": 0.312, "highest_NQR_line_MHz": 0.093}, "O2": {"Vzz_1e21_V_per_m2": 3.42, "asymmetry": 0.49, "Vzz_axis": "towards a neighbouring Mo", "isotope": "17O", "quadrupole_coupling_size_MHz": 2.12, "highest_NQR_line_MHz": 0.609}}}, "ground_state": {"method": "r²SCAN+rVV10", "program": "dft", "energy_above_hull_meV_per_atom": 52, "magnetic_order": "none"}, "notes_on_the_results": {"notes": ["By Löwdin's projections, O1's p orbital along the axis of Vzz holds 1.52 electrons, and the two across it 1.57 each on average; O2's p orbital along the axis of Vzz holds 1.50 electrons, and the two across it 1.65 each on average. These counts move charge from anions to cations, so they compare only between sites with like neighbours, and to about 0.03 electron. In our tests an imbalance of under 0.2 electron followed the gradient poorly.", "The remaining notes are on the crystal's structure and ground state.", "The crystal's relaxation moved far from the starting structure."]}, "run_times": {"this_property": ["r²SCAN+rVV10 single point with electric field gradients (11 atoms, 252 k-points): 23 s on 4 vCPUs (Intel Xeon).", "r²SCAN+rVV10 single point (11 atoms, 252 k-points): 25 s on 4 vCPUs (Intel Xeon).", "Together these used 3.2 vCPU-minutes."]}}